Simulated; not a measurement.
{"material": "Er on ZnO(000-1)", "family": "contacts to zinc oxide and gallium oxide", "design": {"semiconductor": "ZnO", "face": "(000-1)", "contact": "Er"}, "method": "Our DFT code. The contact is strained by up to 7% to fit the semiconductor's face, in up to eight orientations. For each, the learned potential PET-MAD searches where the two crystals end and how their outer atoms lie. Cells are ranked by its interface energy plus its energy for straining 1 nm of the contact. The lowest four, of those within 0.4 J/m² of the lowest, are relaxed in r²SCAN with PAW at 480 eV. Each alternates semiconductor and contact, with no vacuum and two interfaces, which are searched separately. Unless the face is polar, its barrier is the mean of the two. The electrostatic potential in the semiconductor's middle places the bulk's HSE06 band edges against r²SCAN's Fermi level, and the result is the mean over the cells. A cell's k-mesh is shifted to leave out the zone's centre and its other high-symmetry points, so that r²SCAN's narrow gap holds the Fermi level back less. VASP supplied the edges' small steps from the k-mesh to the true extrema, and the valence edge's rise by spin–orbit coupling.", "check_against_measurements": {"summary": "This method failed its comparison with measurements on such contacts. Against published electron barriers of 28 contacts on ZnO and β-Ga₂O₃, it was 0.57 eV off (root mean square), and 0.28 eV too low on average. The difference between two contacts was 0.75 eV off, which is worse than the 0.25 eV of predicting none, as it makes barriers vary with the metal far more than measured ones do. Compounds and interface energies are unchecked. That comparison came before the search was made to favour stoichiometric faces, and a rerun of most of its cases was still worse than predicting none. The calculated gaps of ZnO and β-Ga₂O₃ are only 2.50 and 4.19 eV, against a measured 3.35 (as quoted in Allen's thesis, University of Canterbury, 2008) and 4.88 (as quoted by Mock et al., Physical Review B 96, 245205, 2017), so hole barriers are probably too low. So these values are this method's, and aren't known to be a real contact's.", "properties": {}}, "known_limit": "Where our DFT code holds a lanthanide's 4f shell in the core, it uses pslibrary's PAW files with an added f projector. That projector was set by agreement with VASP, so a repeat in VASP isn't wholly independent.", "no_result": "1 of its 1 cells gave no result, as their electrons didn't reach self-consistency, their distances or energies were impossible, or their runs were lost.", "run_times": ["structure search with the learned potential PET-MAD (97 atoms): 658 s on 16 vCPUs (AMD EPYC).", "r²SCAN relaxation in our DFT code (97 atoms): 121 s on 16 vCPUs (AMD EPYC).", "r²SCAN single point in our DFT code (97 atoms): 620 s on 16 vCPUs (AMD EPYC)."]}